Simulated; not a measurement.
{"formula": "K2Zr(AsO4)2", "space_group": "P-3", "property": "orbital make-up of the electronic states", "method": {"name": "r²SCAN, with Löwdin's projections of the states", "program": "our DFT code", "known_error": "In our tests on 61 crystals, our DFT code and VASP agreed within 0.05 eV on a centre and 1 point on a share nine times in ten, but another choice of orbitals often changes a share by 10 to 60% of itself, and typically moves a centre by 0.1 eV, or by 0.3 for an early metal's d and 0.7 for a metal's p."}, "notes": ["Our DFT code projects the states on free atoms' orbitals, made orthogonal by Löwdin's method, and our own script averages over energy, so counts and shares are approximate.", "A shell's centre is the mean energy of the middle 80% of its filled states, over all its element's atoms, and its marks are the means around their 10% and 90% points. Its count includes its share of the bonds, so a formally empty shell has one too.", "What a shell has below the lowest energy that is counted, as in the 2s bands of N, O and F, is left out, so its count can be short.", "Energies are from the valence-band top, and states are counted down to −12 eV, or −17 for K 3p and As 4s. A shell may have gaps between its marks, so its centre is a mean and needn't be a level. Weight in a distant band can pull a mark far out, and the centre too.", "The shares of the highest filled and the lowest empty state are means over any states that are degenerate with them. Those within 0.3 eV can differ, since a flatter band nearby can outweigh that state.", "The rest of the states lies in shells that aren't named, such as most elements' outer s, or in no orbital, as between the atoms. Most metals' empty p shells aren't projected on, so their neighbours' counts and shares take in part of that weight.", "The remaining notes are on the crystal's structure and ground state.", "The gap in r²SCAN is typically 20 to 30% too narrow, by our tests."], "structure": {"cell": {"a": 5.281, "c": 9.32}, "sites": [["K", "2d", "1/3", "2/3", 0.3518], ["Zr", "1a", 0, 0, 0], ["As", "2d", "1/3", "2/3", 0.8084], ["O", "2d", "1/3", "2/3", 0.6304], ["O", "6g", 0.0546, 0.3447, 0.8687]], "relaxed_in": "r²SCAN", "starting_structure": "a calculated one, made by putting other elements into a structure from the Materials Project or the Crystallography Open Database and relaxing it with the learned potential PET-OMat"}, "values": {"filled_shells": {"K 3p": {"electrons_per_atom": 6.0, "centre_eV": -11.02, "lower_mark_eV": -11.1, "upper_mark_eV": -10.9}, "Zr 4d": {"electrons_per_atom": 1.7, "centre_eV": -3.12, "lower_mark_eV": -6.3, "upper_mark_eV": -1.1}, "As 4s": {"electrons_per_atom": 0.5, "centre_eV": -7.74, "lower_mark_eV": -8.0, "upper_mark_eV": -7.1}, "As 4p": {"electrons_per_atom": 1.2, "centre_eV": -4.13, "lower_mark_eV": -5.1, "upper_mark_eV": -2.2}, "O 2p": {"electrons_per_atom": 5.0, "centre_eV": -1.77, "lower_mark_eV": -5.1, "upper_mark_eV": -0.1}}, "shares_within_0.3_eV_of_the_valence_band_top_percent": {"O 2p": 97, "Zr 4d": 1, "As 4p": 1, "the rest": 2}, "shares_within_0.3_eV_of_the_conduction_band_bottom_percent": {"Zr 4d": 59, "O 2p": 14, "As 4s": 13, "As 4p": 1, "the rest": 12}, "shares_of_the_highest_filled_state_percent": {"O 2p": 98, "the rest": 1}, "shares_of_the_lowest_empty_state_percent": {"Zr 4d": 61, "As 4s": 16, "O 2p": 13, "As 4p": 1, "the rest": 9}}, "ground_state": {"method": "r²SCAN", "program": "our DFT code", "energy_above_hull_meV_per_atom": 0, "magnetic_order": "none"}, "notes_on_the_results": {"notes": ["The highest energy at which K 3p holds most of the states is −10.90 eV, and the next band begins 2.80 eV above that."]}, "run_times": {"this_property": ["Our DFT code, r²SCAN single point with density of states (13 atoms, 108 k-points, 864-point k-mesh for the density of states): 19 s on 16 vCPUs (Intel Xeon)."]}}